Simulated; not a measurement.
{"formula": "NaFe2Br6", "space_group": "C2", "property": "relaxed structure and formation energy", "method": {"name": "r²SCAN+U+rVV10 (U = 2.5 eV on Fe)", "program": "dft", "known_error": "On oxides and halides with a U in our tests, it missed measured formation enthalpies by 0.03 eV per atom and volumes by 2% on average. Its competing phases and elements may have used any of our builds. Put on one zero, their energies agreed within 0.13 meV per atom in nine of ten, but about one magnetic run in fifty ended in another state."}, "notes": ["A learned potential took the relaxation's first steps, and DFT finished it. No distortion of lower symmetry was looked for, except any that an order of spins or orbitals brings, so the crystal may be unstable against one.", "The hull is built from a list of measured and predicted phases of these elements, in the same method. Most of those were relaxed by a learned potential and then loosely by DFT, which in a few left the potential's cell as it was.", "The energies of the metals with a U, and of O₂, F₂ and Cl₂, each have a shift that is fitted to measured formation enthalpies.", "A label such as Na1 counts that element's sites, in the structure's order.", "The formation energy is relative to bcc Na, Fe's fitted energy and solid Br₂.", "Our list of phases has no other structure of this formula, so none was compared.", "In our tests on five chlorides and bromides, the gap in r²SCAN with a U was up to 1.5 eV too narrow.", "r²SCAN+U+rVV10 can choose the wrong magnetic order, or give one to a crystal that really has none.", "With a U, an order of the d orbitals can distort a crystal far more than it really does."], "caution": "Some of these results are doubtful; see the notes after them.", "values": {"formation_energy_eV_per_atom": -0.903, "energy_above_hull_meV_per_atom": 69, "band_gap_eV": 1.34, "gap_is_direct": false, "least_direct_gap_eV": 1.42, "density_g_per_cm3": 3.73, "volume_Å3_per_atom": 30.38, "magnetic_order": "antiferromagnetic", "kind_of_order_is_decided_in_this_method": false, "net_moment_μB_per_formula_unit": 0.0, "dimensions_of_bonding": 3, "is_polar": true, "nearest_neighbours_Å": {"Fe–Br": 2.32, "Na–Br": 2.83}, "neighbours": {"Na1 and Na2": "6 Br at 2.83 to 3.03 Å [NaBr₆ octahedron, angles 78 to 97°]", "Fe1": "4 Br (1 at 2.32, 1 at 2.35 and 2 at 2.39 Å) [FeBr₄ tetrahedron]", "Fe2": "4 Br (1 at 2.36, 1 at 2.40 and 2 at 2.56 Å) [FeBr₄ tetrahedron, angles 103 to 120°]", "Br1 and Br3": "1 Fe at 2.35 to 2.40 Å and 2 Na at 2.84 to 3.03 Å", "Br2 and Br4": "1 Fe at 2.32 to 2.36 Å and 1 Na at 2.83 to 2.91 Å", "Br5 and Br6": "2 Fe at 2.39 to 2.56 Å (106 to 111° apart)"}, "shortest_distances_of_other_pairs_Å": {"Fe–Fe": 3.96}, "lowest_mixture_of_other_formulas": [{"formula": "FeBr3", "space_group": "R-3", "share_of_atoms": 0.444, "formation_energy_eV_per_atom": -0.658, "structure_is_from": "the Materials Project"}, {"formula": "FeBr2", "space_group": "P-3m1", "share_of_atoms": 0.333, "formation_energy_eV_per_atom": -0.838, "structure_is_from": "the Materials Project"}, {"formula": "NaBr", "space_group": "Fm-3m", "share_of_atoms": 0.222, "formation_energy_eV_per_atom": -1.8, "structure_is_from": "the Materials Project"}], "energy_above_that_mixture_meV_per_atom": 69}, "structure": {"cell": {"a": 13.378, "b": 12.155, "c": 6.843, "beta": 100.6}, "sites": [["Na", "2a", 0, 0, 0], ["Na", "2b", 0, 0.2078, 0.5], ["Fe", "4c", 0.1933, 0.5204, 0.5455], ["Fe", "4c", 0.2006, 0.6942, 0.0382], ["Br", "4c", 0.1167, 0.1878, 0.8894], ["Br", "4c", 0.1176, 0.8401, 0.8451], ["Br", "4c", 0.1279, 0.0175, 0.3981], ["Br", "4c", 0.1308, 0.368, 0.3569], ["Br", "4c", 0.1314, 0.681, 0.3617], ["Br", "4c", 0.1338, 0.5182, 0.8539]], "relaxed_in": "r²SCAN+U+rVV10 (U = 2.5 eV on Fe)", "before_relaxation": {"source": "a calculated one from the Alexandria database", "space_group": "C2/c", "cell": {"a": 13.782, "b": 12.9, "c": 6.982, "beta": 101.8}, "sites": [["Na", "4e", 0, 0.1137, 0.25], ["Fe", "8f", 0.2021, 0.4192, 0.2892], ["Br", "8f", 0.1216, 0.0782, 0.6485], ["Br", "8f", 0.1302, 0.2738, 0.1182], ["Br", "8f", 0.1412, 0.4259, 0.599]]}}, "notes_on_the_results": {"notes": ["The crystal's relaxation began in space group C2/c with 18 atoms in the primitive cell, and didn't keep that symmetry.", "Through its 6 Br, each Na shares edges with 2 Na, and corners with 6 Fe. Through its 4 Br, each Fe shares corners with 3 Na and 2 Fe (Fe–Br–Fe 106 to 111°).", "The magnetic order is undecided, since the lowest states are too close to rank with confidence.", "The gap depends on the order: in r²SCAN+U+rVV10 and on the same k-points, another state, with a net moment of 1.0 μB per formula unit, has a gap that is 0.07 eV narrower.", "Occupations of the d shells' natural orbitals, out of 1 for each spin, with U = 2.5 eV on Fe: Fe1, majority 1.00 × 5 and minority 0.28, 0.26, 0.25, 0.13, 0.12; Fe2, majority 1.00 × 3, 0.99 × 2 and minority 0.99, 0.13, 0.10, 0.06, 0.05.", "The electrons with a U may settle in several states, and this is the lowest that a search found in this cell. The orbitals with a U have less symmetry than the starting structure, and the atoms were free to follow.", "The band gap is indirect, from the zone-boundary point k = (1, 0, 0) to the zone-boundary point k = (0, 0, 0.5). The least direct gap lies at the zone-boundary point k = (0.5, 0.5, −0.5). Here k is in the reciprocal axes of the conventional cell."]}, "run_times": {"relaxation_and_ground_state": ["The learned potential PET-OMat, first guess at the structure, which DFT may not use (18 atoms): 9 s on 4 vCPUs (AMD EPYC).", "r²SCAN+U+rVV10 single point (18 atoms, 24 k-points, spin-polarised): 50 s on 16 vCPUs (Intel Xeon).", "r²SCAN+U+rVV10 search for the lowest filling of the orbitals, 3 runs (18 atoms, 9 k-points, spin-polarised, light settings): 2.6 to 9.9 min each on 4 vCPUs, summing to 20 min.", "r²SCAN+U+rVV10 single point, 25 runs (spin-polarised): from 11 s (36 atoms, 9 k-points, light settings) to 53 s (18 atoms, 75 k-points) on 16 vCPUs, summing to 11 min.", "r²SCAN+U+rVV10 single point, 3 runs (18 atoms, 12 k-points, light settings): from 23 s to 38 s (spin-polarised) on 4 vCPUs (Intel Xeon), summing to 97 s.", "r²SCAN+U+rVV10 relaxation, 7 runs (18 atoms, spin-polarised): from 20 s (24 k-points, 2 steps) to 3.4 min (30 k-points, 8 steps) on 16 vCPUs (Intel Xeon), summing to 11 min.", "r²SCAN+U+rVV10 single point with band energies, 2 runs (18 atoms, 75 k-points, spin-polarised): 66 s (bands at 57 k-points) and 2.1 min (bands at 95 k-points) on 16 vCPUs.", "Together these used 8.4 vCPU-hours."]}}